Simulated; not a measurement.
{"formula": "Ba2AgIn4Ga3", "space_group": "P-4m2", "property": "orbital make-up of the electronic states", "method": {"name": "r²SCAN, with Löwdin's projections of the states", "program": "our DFT code", "known_error": "In our tests on 61 crystals, our DFT code and VASP agreed within 0.05 eV on a centre and 1 point on a share nine times in ten, but another choice of orbitals often changes a share by 10 to 60% of itself, and typically moves a centre by 0.1 eV, or by 0.3 for an early metal's d and 0.7 for a metal's p."}, "notes": ["Our DFT code projects the states on free atoms' orbitals, made orthogonal by Löwdin's method, and our own script averages over energy, so counts and shares are approximate.", "A shell's centre is the mean energy of the middle 80% of its filled states, over all its element's atoms, and its marks are the means around their 10% and 90% points. Its count includes its share of the bonds, so a formally empty shell has one too.", "Energies are from the Fermi level, and states are counted down to −12 eV, or −17 for Ba 5p, In 5s, In 5p, Ga 4s and Ga 4p. A shell may have gaps between its marks, so its centre is a mean and needn't be a level. Weight in a distant band can pull a mark far out, and the centre too.", "Densities of states are of both spins, and are converged to about 5%, except beside narrow peaks and in dips. Those at the Fermi level are averaged over about 0.1 eV, so beside a steep edge they take in its tail.", "The rest of the states lies in shells that aren't named, such as most elements' outer s, or in no orbital, as between the atoms. Most metals' empty p shells aren't projected on, so their neighbours' counts and shares take in part of that weight.", "The empty d shell of Ba is projected on for the shares, and not for the counts.", "The d shell of Ba is wide enough to take in part of the neighbours' states, so its weight at the Fermi level can be too high.", "These states are calculated without spin–orbit coupling, which would split Ba 5p and In 5p."], "values": {"filled_shells": {"Ba 5p": {"electrons_per_atom": 5.9, "centre_eV": -13.87, "lower_mark_eV": -14.0, "upper_mark_eV": -13.3}, "Ag 4d": {"electrons_per_atom": 9.8, "centre_eV": -4.93, "lower_mark_eV": -5.6, "upper_mark_eV": -4.2}, "In 5s": {"electrons_per_atom": 1.2, "centre_eV": -5.64, "lower_mark_eV": -8.6, "upper_mark_eV": -1.9}, "In 5p": {"electrons_per_atom": 2.2, "centre_eV": -2.88, "lower_mark_eV": -8.0, "upper_mark_eV": -0.5}, "Ga 4s": {"electrons_per_atom": 1.2, "centre_eV": -6.29, "lower_mark_eV": -8.7, "upper_mark_eV": -2.5}, "Ga 4p": {"electrons_per_atom": 2.4, "centre_eV": -2.78, "lower_mark_eV": -7.4, "upper_mark_eV": -0.6}}, "states_at_the_fermi_level_per_eV_per_atom": 0.3, "mean_states_per_eV_per_atom_in_ranges_from_the_fermi_level": {"−1.5 to 0 eV": 0.44, "−0.3 to 0 eV": 0.38, "0 to 0.3 eV": 0.35, "0 to 1.5 eV": 0.37}, "shares_at_the_fermi_level_percent": {"In 5p": 39, "Ga 4p": 23, "Ba 5d": 22, "In 5s": 6, "Ga 4s": 2, "Ag 4d": 2, "the rest": 6}, "states_at_the_fermi_level_per_eV_per_atom_of_its_element": {"Ba 5d": 0.33, "Ag 4d": 0.058, "In 5s": 0.045, "In 5p": 0.3, "Ga 4s": 0.023, "Ga 4p": 0.23}}, "structure": {"cell": {"a": 4.776, "c": 11.559}, "sites": [["Ba", "2g", 0, 0.5, 0.2481], ["Ag", "1a", 0, 0, 0], ["In", "1c", 0.5, 0.5, 0.5], ["In", "1d", 0, 0, 0.5], ["In", "2g", 0, 0.5, 0.8736], ["Ga", "1b", 0.5, 0.5, 0], ["Ga", "2g", 0, 0.5, 0.6361]], "relaxed_in": "r²SCAN", "starting_structure": "a calculated one from the Alexandria database"}, "ground_state": {"method": "r²SCAN", "program": "our DFT code", "energy_above_hull_meV_per_atom": 28, "magnetic_order": "none"}, "notes_on_the_results": {"notes": ["Within 1.5 eV of the Fermi level the density of states, per eV and atom and averaged over about 0.1 eV, is highest (0.65) at +1.35 eV. Within 1.5 eV of the Fermi level it is lowest (0.13) at +0.70 eV."]}, "run_times": {"this_property": ["Our DFT code, r²SCAN single point with density of states, 2 runs (10 atoms, 192 k-points, 1,176-point k-mesh for the density of states): 36 s each on 16 vCPUs (AMD EPYC).", "Of these, the runs added for the analysis of the shells (methods run: r²SCAN) used 9.6 vCPU-minutes.", "Of these, the runs added for the analysis of the Fermi level (methods run: r²SCAN) used 9.6 vCPU-minutes.", "A calculation may also rest on runs that weren't added for it."]}}